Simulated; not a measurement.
{"material": "GaN with Be on 4.17% of the cation sites and Hf on 4.17% of the cation sites, stress-free", "series": ["GaN with 2 X on cation sites and 2 Hf on cation sites, in a cell of 48 formula units, stress-free: the element X changes", "GaN with 2 Be on cation sites and 2 X on cation sites, in a cell of 48 formula units, stress-free: the element X changes", "GaN with n Be on cation sites and n Hf on cation sites, in a cell of 48 formula units, stress-free: the number n changes"], "method": "Plane-wave PAW DFT in our DFT code, with static nuclei, in a neutral periodic cell of 48 formula units, Ga44Be2Hf2N48. Structures were searched with the learned potential PET-MAD, which also proposed the steps, and relaxed on r²SCAN+rVV10's forces at the k-point (¼, ¼, ¼). Values in r²SCAN, PBEsol and LDA are each relaxed again in that functional, on its own lattice, and HSE06's are single points on the r²SCAN+rVV10 structures. Energies, gaps and charges are taken on four k-points that include Γ, after a search for lower electronic states, which also tries spin in the main method, and in the others if the gap is narrow. A gap is between the last filled and the first empty level there, a defect's included. The smooth cutoff is centred at 570 eV, or 510 eV in HSE06. The cell's size and c/a are free, and it keeps its hexagonal shape. The cations are in one fixed quasi-random arrangement. Coordinations are Hoppe's effective ones, with their weighted bond lengths. The dopants' and vacancies' sites aren't searched again in the reversed state, so it can differ in energy. Uniform reversal is a climbing elastic band on which the columns of atoms along c are held in step. The atoms are otherwise free. A barrier is its top over the starting state. That top wasn't tested for a second unstable direction, so a lower way may lie beside it. The polarisation is half the charge that a reversal moves along c, by Berry phases. Those phases, and the images' and the reversed state's energies, are at (¼, ¼, ¼). The steepest slope is the field along c at which the band's own path would run downhill throughout. Nothing is relaxed in a field, so it only estimates the intrinsic coercive field. Real films switch by nuclei and moving walls, at lower fields. The free path holds no atoms, and its barrier depends on the cell's size. It was searched with PET-MAD, on which its way between the saddles rests. The other methods have only the saddle that is highest in the main one.", "known_errors": ["The checks against measurements give mean differences, for r²SCAN+rVV10 unless another method is named. Our marks were set beforehand. A value's is in brackets, and changes between compositions or stresses have to be within 50% of their size, with 80% going the right way.", "The polarisation, against the remanent one of AlScN, AlBN, AlYN, AlGdN, GaScN and ZnMgO films: 7% off on 15 values (mark 10%); the changes are 37% off; 6 of 6 go the right way. This met our marks.", "The steepest slope of a uniform reversal's energy against its polarisation, in stress-free cells, against alloy films' coercive fields: 4.0 times as large on 9 values (mark 50%). This missed our marks. In clamped AlScN it's 6 times. Films switch by nuclei and moving walls.", "That slope's relative changes, against those of coercive fields: the changes are 39% off; 12 of 14 go the right way. This met our marks.", "Barriers have no measured values. Other dopants weren't checked, nor the effects of vacancies.", "VASP's r²SCAN+rVV10 differs by 1% on 6 barriers (of 228 meV per formula unit on average).", "In undoped crystals, on 24 barriers (of 409 meV per formula unit on average), the differences from the RPA are 3% for r²SCAN+rVV10, 4% for r²SCAN, 8% for PBEsol, 4% for LDA and 2% for HSE06.", "The free path is searched twice, the second time harder, and the lower sound one is kept. ", "Our DFT code warns that the Berry phases' mesh is coarse, but 2×2×4 k-points changed 7 polarisations by 0.2% at most.", "Another quasi-random arrangement of the dopants changed 12 uniform barriers by 4% on average, and 19 meV per formula unit at most."], "starting_state": {"r²SCAN+rVV10": {"a_A": 3.179, "c_A": 5.163, "c_over_a": 1.624, "mean_u": 0.3773, "least_and_most_buckling_of_a_column_A": [0.57, 0.71], "volume_per_cation_site_A3": 22.6, "by_element": {"Ga": {"coordination": 4.0, "bond_A": 1.945, "bader_charge_e": 1.66}, "Be": {"coordination": 4.0, "bond_A": 1.822, "bader_charge_e": 1.73}, "Hf": {"coordination": 4.0, "bond_A": 2.034, "bader_charge_e": 2.34}, "N": {"coordination": 4.0, "bond_A": 1.942, "bader_charge_e": -1.69}}}, "gap_eV": {"r²SCAN+rVV10": 2.43, "HSE06": 3.3}}, "uniform_reversal": {"by the layered hexagonal structure": {"motion": "Each buckled layer flattens, and buckles the other way.", "barrier_meV_per_formula_unit": {"r²SCAN+rVV10": 431.5, "r²SCAN": 436.2, "PBEsol": 410.4, "LDA": 426.7, "HSE06": 430.2}, "polarisation_uC_per_cm2": {"r²SCAN+rVV10": 133.1, "r²SCAN": 132.5, "PBEsol": 132.8, "LDA": 135.5}, "steepest_slope_as_a_field_there_and_back_MV_per_cm": {"r²SCAN+rVV10": [34.9, 34.2], "r²SCAN": [33.4, 33.4], "PBEsol": [33.6, 32.7], "LDA": [35.4, 34.5]}, "reversed_state's_energy_meV_per_formula_unit": {"r²SCAN+rVV10": -1.2, "r²SCAN": -1.1, "PBEsol": -1.1, "LDA": -1.2}, "r²SCAN+rVV10": {"anions'_mean_travel_against_the_cations_A": 1.265, "effective_charge_of_an_anion_over_that_travel_e": -2.97, "images": {"charge_switched_uC_per_cm2": [0.0, 6.5, 17.4, 35.1, 61.4, 95.0, 132.6, 170.5, 204.1, 230.4, 248.6, 259.6, 266.3], "energy_meV_per_formula_unit": [0.0, 20.3, 73.7, 157.4, 273.7, 386.0, 432.1, 385.1, 273.0, 156.5, 71.1, 18.4, -1.2], "largest_force_left_eV_per_A": 0.08}}, "top": {"r²SCAN+rVV10": {"a_A": 3.297, "c_A": 4.728, "c_over_a": 1.434, "mean_u": 0.4994, "least_and_most_buckling_of_a_column_A": [0.0, 0.01], "volume_per_cation_site_A3": 22.26, "by_element": {"Ga": {"coordination": 3.5, "bond_A": 1.934, "bader_charge_e": 1.7}, "Be": {"coordination": 3.0, "bond_A": 1.746, "bader_charge_e": 1.74}, "Hf": {"coordination": 4.3, "bond_A": 2.063, "bader_charge_e": 2.37}, "N": {"coordination": 3.4, "bond_A": 1.927, "bader_charge_e": -1.73}}}, "gap_eV": {"r²SCAN+rVV10": 1.89, "HSE06": 2.7}}}}, "lowest_free_path_found": {"search": "PET-MAD relaxed 10 paths, towards 1 reversed state. The one that was kept, by its r²SCAN+rVV10 top, began as the route by the layered hexagonal structure, taken by single columns. It has 21 high summits in PET-MAD, of which r²SCAN+rVV10 refined 1.", "barrier_meV_per_formula_unit": {"r²SCAN+rVV10": 114.6, "r²SCAN": 108.5, "PBEsol": 107.7, "LDA": 114.9, "HSE06": 104.7}, "r²SCAN+rVV10": {"barrier_eV_per_cell": 5.5, "barrier_over_the_lowest_uniform_one": 0.27, "columns_at_the_top": {"under a fifth of the way": 16, "on their way": 1, "over four fifths of the way": 7}}, "top": {"r²SCAN+rVV10": {"a_A": 3.195, "c_A": 5.235, "c_over_a": 1.638, "mean_u": 0.4544, "least_and_most_buckling_of_a_column_A": [-0.71, 0.71], "volume_per_cation_site_A3": 23.14, "by_element": {"Ga": {"coordination": 3.9, "bond_A": 1.941, "bader_charge_e": 1.67}, "Be": {"coordination": 4.0, "bond_A": 1.819, "bader_charge_e": 1.74}, "Hf": {"coordination": 4.0, "bond_A": 2.034, "bader_charge_e": 2.35}, "N": {"coordination": 3.9, "bond_A": 1.938, "bader_charge_e": -1.7}}}, "gap_eV": {"r²SCAN+rVV10": 2.26, "HSE06": 3.12}}}, "changes": {"from": "GaN, stress-free", "the barrier to uniform reversal by the layered hexagonal structure, in meV per formula unit": {"r²SCAN+rVV10": -58.7, "r²SCAN": -59.2, "PBEsol": -57.7, "LDA": -60.3, "HSE06": -59.5, "methods_agree_on_the_sign": "yes"}, "the barrier on the lowest free path found, in meV per formula unit": {"r²SCAN+rVV10": -11.6, "r²SCAN": -11.5, "PBEsol": -10.8, "LDA": -11.7, "HSE06": -11.7, "methods_agree_on_the_sign": "yes"}, "the polarisation that reverses by the layered hexagonal structure, in μC/cm²": {"r²SCAN+rVV10": -1.1, "r²SCAN": -1.0, "PBEsol": -0.9, "LDA": -1.1, "methods_agree_on_the_sign": "yes"}}, "r²SCAN+rVV10_structure_at_the_top_by_the_layered_hexagonal_structure": {"cell_A": [[9.892, 0.0, 0.0], [0.0, 11.422, 0.0], [0.0, 0.0, 9.455]], "fractional_positions": {"Ga": "0.0010 0.9990 0.9678; 0.1678 0.2482 0.9664; 0.0011 0.1667 0.2211; 0.1653 0.4155 0.2135; 0.0042 0.9991 0.4712; 0.1680 0.2416 0.4727; 0.9999 0.1655 0.7178; 0.1696 0.4145 0.7252; 0.9988 0.5007 0.9652; 0.1653 0.7523 0.9658; 0.0042 0.6668 0.2212; 0.1695 0.9193 0.2248; 0.9980 0.4992 0.4736; 0.1683 0.7594 0.4728; 0.0022 0.6666 0.7177; 0.1714 0.9200 0.7141; 0.3330 0.0015 0.9679; 0.4988 0.2510 0.9630; 0.3328 0.1645 0.2232; 0.5010 0.4099 0.2165; 0.4986 0.2433 0.4748; 0.3371 0.1680 0.7162; 0.3364 0.4983 0.9657; 0.4993 0.7536 0.9618; 0.3289 0.6685 0.2145; 0.4940 0.9230 0.2254; 0.4971 0.7609 0.4768; 0.3347 0.6641 0.7236; 0.4970 0.9216 0.7145; 0.6658 0.0000 0.9680; 0.8332 0.2481 0.9660; 0.6660 0.1658 0.2207; 0.8351 0.4126 0.2180; 0.6631 0.0001 0.4713; 0.8333 0.2494 0.4728; 0.6630 0.1706 0.7182; 0.8312 0.4157 0.7211; 0.6635 0.4966 0.9553; 0.8347 0.7517 0.9606; 0.8360 0.9203 0.2231; 0.6657 0.4956 0.4837; 0.8347 0.7499 0.4783; 0.6632 0.6627 0.7189; 0.8317 0.9186 0.7160", "Be": "0.3330 0.0026 0.4715; 0.5001 0.4130 0.7222", "Hf": "0.3354 0.4980 0.4742; 0.6663 0.6660 0.2202", "N": "0.0018 0.0010 0.2233; 0.1674 0.2504 0.2211; 0.9980 0.1653 0.4694; 0.1593 0.4097 0.4713; 0.0006 0.9986 0.7153; 0.1666 0.2489 0.7174; 0.0006 0.1659 0.9691; 0.1677 0.4176 0.9666; 0.9994 0.4998 0.2183; 0.1665 0.7520 0.2218; 0.0026 0.6675 0.4716; 0.1801 0.9262 0.4706; 0.0014 0.4996 0.7201; 0.1687 0.7505 0.7164; 0.9999 0.6670 0.9668; 0.1643 0.9157 0.9678; 0.3308 0.0021 0.1970; 0.4988 0.2443 0.2203; 0.3335 0.1536 0.4738; 0.5079 0.4087 0.4509; 0.3343 0.0025 0.7414; 0.5001 0.2633 0.7172; 0.3337 0.1703 0.9650; 0.4994 0.4168 0.9867; 0.3316 0.5015 0.2277; 0.4902 0.7557 0.2207; 0.3339 0.6748 0.4733; 0.4869 0.9271 0.4698; 0.3465 0.4928 0.7110; 0.5010 0.7515 0.7174; 0.3332 0.6656 0.9641; 0.5024 0.9164 0.9695; 0.6669 0.9986 0.2235; 0.8339 0.2481 0.2174; 0.6683 0.1661 0.4714; 0.8329 0.4167 0.4758; 0.6652 0.0022 0.7152; 0.8336 0.2492 0.7210; 0.6655 0.1666 0.9670; 0.8324 0.4164 0.9628; 0.6695 0.4918 0.2192; 0.8423 0.7543 0.2194; 0.6637 0.6668 0.4622; 0.8332 0.9157 0.4727; 0.6537 0.4944 0.7195; 0.8304 0.7475 0.7189; 0.6661 0.6658 0.9763; 0.8330 0.9174 0.9659"}}, "run_times": ["one route's r²SCAN+rVV10 relaxations and elastic bands in our DFT code, with starts and steps from PET-MAD (96 atoms): 791 s on 8 vCPUs (AMD EPYC 9755).", "a search for paths with PET-MAD, and its r²SCAN+rVV10 saddles in our DFT code, 2 runs (96 atoms): 3,014 to 4,554 s each on 16 vCPUs (AMD EPYC 9755, Intel Xeon 6975P-C).", "r²SCAN+rVV10 single points in our DFT code, with a search for lower electronic states and Bader charges (96 atoms): 1,097 s on 8 vCPUs (AMD EPYC 9755).", "the phases, bands and saddle relaxed again in r²SCAN, in our DFT code, with steps from PET-MAD (96 atoms): 941 s on 8 vCPUs (AMD EPYC 9755).", "r²SCAN single points in our DFT code, with a search for lower electronic states (96 atoms): 495 s on 8 vCPUs (AMD EPYC 9755).", "the phases, bands and saddle relaxed again in PBEsol, in our DFT code, with steps from PET-MAD (96 atoms): 492 s on 8 vCPUs (AMD EPYC 9755).", "PBEsol single points in our DFT code, with a search for lower electronic states (96 atoms): 99 s on 8 vCPUs (AMD EPYC 9755).", "the phases, bands and saddle relaxed again in LDA, in our DFT code, with steps from PET-MAD (96 atoms): 553 s on 8 vCPUs (AMD EPYC 9755).", "LDA single points in our DFT code, with a search for lower electronic states (96 atoms): 114 s on 8 vCPUs (AMD EPYC 9755).", "HSE06 single points in our DFT code, with a search for lower electronic states (96 atoms): 60 s on one H100.", "r²SCAN+rVV10 single points in our DFT code, with a search for lower electronic states and Berry phases (96 atoms): 757 s on 8 vCPUs (AMD EPYC 9755).", "r²SCAN single points in our DFT code, with a search for lower electronic states and Berry phases (96 atoms): 698 s on 8 vCPUs (AMD EPYC 9755).", "PBEsol single points in our DFT code, with a search for lower electronic states and Berry phases (96 atoms): 209 s on 8 vCPUs (AMD EPYC 9755).", "LDA single points in our DFT code, with a search for lower electronic states and Berry phases (96 atoms): 144 s on 8 vCPUs (AMD EPYC 9755)."]}